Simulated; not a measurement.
{"formula": "MgSiAs2", "space_group": "I-42d", "property": "point defect", "of": {"defect": "interstitial As"}, "method": {"name": "HSE06 supercell at one k-point, with the atoms held where r²SCAN left them after a search in PBEsol, and corrected for its size", "program": "VASP 6.6.1, with our DFT code for the band gap and the permittivities, and pydefect 0.10.1 for the correction", "known_error": "This sort of defect wasn't checked systematically, but donors' levels deeper than 0.1 eV were 0.3 eV from measured ones on average, and anion vacancies' 0.5 eV."}, "notes": ["Charges from +3 to −3 were calculated, in a supercell of 48 atoms whose images lie 10.8 Å apart. There, at one k-point, VASP relaxed 24 defect structures with PBEsol, and then, with r²SCAN, the best at each charge that the defect held. A relaxation stops, often at its first step in the second functional, once it is predicted to gain under 4 meV more in the first or 8 meV in the second, and that gain is counted. One that runs out of steps may have up to 50 meV left. The size correction (after Kumagai and Oba) uses a static permittivity of 10.7 to 11.0 by axis.", "Each charge's spin was chosen in PBEsol, at a k-point that splits degenerate levels, so a higher one may be the true one. Only a few of its possible places were calculated, so a lower one may have been missed. Only the nearest neighbours are listed, so longer bonds may be left out.", "The remaining notes are on the crystal's structure and ground state.", "The gap in r²SCAN is typically 20 to 30% too narrow, by our tests."], "caution": "Some of these results are doubtful; see the notes after them.", "structure": {"cell": {"a": 5.917, "c": 10.686}, "sites": [["Mg", "4a", 0, 0, 0], ["Si", "4b", 0, 0, 0.5], ["As", "8d", 0.2865, 0.25, 0.125]], "relaxed_in": "r²SCAN", "starting_structure": "a calculated one from the Materials Project"}, "values": {"host_band_gap_eV": 1.81, "stable_charges": [2, 1, 0, -1], "transition_levels": [{"charges": "+2/+1", "above_valence_band_eV": 0.21, "below_conduction_band_eV": 1.6}, {"charges": "+1/0", "above_valence_band_eV": 0.88, "below_conduction_band_eV": 0.93}, {"charges": "0/-1", "above_valence_band_eV": 1.0, "below_conduction_band_eV": 0.81}]}, "ground_state": {"method": "r²SCAN", "program": "our DFT code", "energy_above_hull_meV_per_atom": 0, "magnetic_order": "none"}, "notes_on_the_results": {"notes": ["VASP then ran HSE06 on five of the defect's structures and on the perfect cell, with the atoms held. Those are the states that were stable in r²SCAN or might become so, and the hybrid hasn't tested any other charge. The valence-band top is the perfect cell's highest level, moved by r²SCAN's step from its k-point to the true top, and the gap of 1.8 eV is HSE06's by our DFT code.", "As the Fermi level rises through the gap, the defect's charge goes from +2 to +1, then 0, then −1. (+2/+1) lies 0.21 eV above the valence-band top and 1.60 eV below the conduction-band bottom. (+1/0) lies 0.88 eV above the valence-band top and 0.93 eV below the conduction-band bottom. (0/−1) lies 1.00 eV above the valence-band top and 0.81 eV below the conduction-band bottom.", "Counting from the valence-band top, the study from r²SCAN's energies, in the same gap, has (+2/+1) at 0.21 eV; (+1/0) at 0.78 eV; (0/−1) at 0.97 eV.", "At a charge of −1, it has 1 Si at 2.24 Å, 1 As at 2.37 Å and 3 Mg at 2.84 to 2.95 Å, and one As atom has moved 0.9 Å away from it. At a charge of 0, with one unpaired electron and 50% of the atoms' spin on one As, it has 1 Si at 2.28 Å, 1 As at 2.34 Å and 2 Mg at 2.86 to 2.90 Å, and one As atom has moved 0.9 Å away from it. At a charge of +1, it has 3 As at 2.46 to 2.98 Å and 2 Mg at 2.52 to 2.60 Å, and one Mg atom has moved 0.9 Å away from it. At a charge of +2, with one unpaired electron and 43% of the atoms' spin on one As, it has 3 As at 2.46 to 3.00 Å and 2 Mg at 2.71 to 2.77 Å, and one Mg atom has moved 1.4 Å away from it.", "So near the valence-band top, and at so high a charge, (+2/+1) may not lie in the gap at all, given the error of the correction for the cell's size.", "The charge 0 is stable by only 0.06 eV, which is within this method's error, so it may not be stable at all."]}, "run_times": {"this_property": ["Our DFT code, r²SCAN single point (8 atoms, 75 k-points): 7 s on 4 vCPUs (Intel Xeon).", "Our DFT code, HSE06 single point with band energies (8 atoms, 75 k-points, bands at 3 k-points): 53 s on 16 vCPUs (Intel Xeon).", "Our DFT code, r²SCAN single point with band energies (8 atoms, 5×5×5 k-mesh, bands at 4 k-points): 11 s on 4 vCPUs (Intel Xeon).", "Our DFT code, r²SCAN DFPT Γ-point phonons, permittivity and Born charges with their ground state (8 atoms, 75 k-points, 144-point k-mesh for the field's response in a reduced basis): 3.8 min on 16 vCPUs (Intel Xeon).", "pydefect, finite-size charge corrections, 32 runs: 2 to 3 s each on 4 vCPUs, summing to 80 s.", "Its runs, timed or not, include those on the perfect crystal, and the semilocal search for the defect's structures."]}}